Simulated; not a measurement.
{"formula": "CdNpF6", "space_group": "Fm-3m", "property": "magnetic ground state among collinear orders", "method": {"name": "r²SCAN+U (U = 1 eV on Np)", "program": "dft", "known_error": "Our tests don't give its error for the magnetic order of a compound of Np or Pu, and it can choose the wrong order, or give one to a crystal that really has none."}, "notes": ["The moments are spins alone, and a site's is that within a sphere whose radius is about 0.4 of its atom's shortest bond.", "The values with spin–orbit coupling rest on a further run, with no atom moved and the spins started along c. All the others leave it out. A small change in an actinide's spin doesn't show that the coupling matters little.", "The moments on neptunium are the spins alone, without the orbital moment, which opposes the spin and is usually as large or larger. The real moments on neptunium, and their order, may be quite different, or they may vanish.", "With spin–orbit coupling a gap in r²SCAN+U is usually too narrow, so it needn't be nearer the real one than the gap without."], "caution": "Some of these results are doubtful; see the notes after them.", "values": {"magnetic_order": "ferromagnetic", "kind_of_order_is_decided_in_this_method": false, "net_moment_μB_per_formula_unit": 3.0, "magnetisation_T": 0.21, "site_moments_μB": {"Np": 2.58}, "with_spin_orbit": {"sizes_of_spin_moments_μB": {"Np": 2.46}, "net_spin_moment_μB_per_formula_unit": 2.87}, "without_it_on_the_same_k_points": {"sizes_of_spin_moments_μB": {"Np": 2.58}, "net_spin_moment_μB_per_formula_unit": 3.0}, "list_of_orders": [{"order": "spins opposed in 2/3 of the Np–Np pairs at 6.21 Å", "energy_meV_per_magnetic_atom": -0.4}, {"order": "spins opposed in half of the Np–Np pairs at 6.21 Å", "energy_meV_per_magnetic_atom": -0.1}, {"order": "parallel spins", "energy_meV_per_magnetic_atom": 0}, {"order": "no moments", "energy_meV_per_magnetic_atom": 2873}]}, "structure": {"cell": {"a": 8.781}, "sites": [["Cd", "4a", 0, 0, 0], ["Np", "4b", 0.5, 0.5, 0.5], ["F", "24e", 0.2527, 0, 0]], "relaxed_in": "r²SCAN+U (U = 1 eV on Np)", "starting_structure": "a calculated one, made by putting other elements into a structure from the Materials Project or the Crystallography Open Database and relaxing it with the learned potential PET-OMat"}, "ground_state": {"method": "r²SCAN+U", "program": "dft", "energy_above_hull_meV_per_atom": 61}, "notes_on_the_results": {"notes": ["By their coarse meshes of k-points, the list's energies can be several meV off.", "The lowest orders that were compared lie within 1 meV per magnetic atom of each other, so in this method the crystal would order only below about 10 K, if at all, unless other pairs of spins couple more strongly.", "The magnetic order is undecided, since the lowest states are too close to rank with confidence. One of them has opposed spins and no net moment, and the values are for another.", "No state is clearly lower than this one, of those found from four collinear starts. The list's distances and energies, per Np, are from rougher runs with fewer k-points, on the structure relaxed from parallel spins. With the full k-points, and relaxed only where that promised a gain, the best other state lies 0.1 meV per Np lower. That is so slight that parallel spins are shown by convention. The gap depends on the order: in r²SCAN+U and on the same k-points, another state, with opposed spins and no net moment, has a gap that is 0.10 eV wider. In the list, the state at +2873 is a metal.", "The electrons with a U may settle in several states, and this is the lowest that a search found in this cell. A run that starts from free atoms' orbitals, with high parallel spins, ends instead in a metal. That lies 164 meV per atom above the lowest state that a search of the orbitals finds, with both on a starting guess that a learned potential had relaxed and DFT hadn't."]}}